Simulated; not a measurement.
{"material": "amorphous SiO₂/largely crystalline HfO₂ with an oxide layer of 75% Mg and 25% Ta", "family": "dipole layers between amorphous silica and largely crystalline hafnia", "design": {"dopant": "Mg", "codopant": "Ta", "share": 25}, "added_cations_1e14_per_cm2": {"Mg": 5.44, "Ta": 1.81}, "method": "Learned potentials made this structure. NEP89 quenched the two films, and PET-MAD relaxed them, and then, with every mass set to 25 u, melted the middle of the stack at 5000 K, held it at 3200 K for 4.5 ps, cooled it to 1400 K in 9 ps and then to 100 K, and relaxed it. r²SCAN at 500 eV (PAW, Γ point, dipole correction) then relaxed it for up to 12 steps, towards 0.12 eV/Å. Atoms tagged 0 stayed where the potentials put them, and those tagged 2 moved as one body. The undoped stacks' and crystalline oxides' values were calculated beforehand in the DFT code, with the same PAW files. A threshold shift is the vacuum step of a blank, which is the same stack with a layer of HfO₂, less this stack's.", "check_against_measurements": "This method missed its check: for six elements, differences between mean shifts were 0.32 V off, where 0.25 was allowed and predicting no change gives 0.44. That supports a large change's direction, and not its size. The other quantities are unchecked.", "limits": "There is no silicon channel, gate metal or fixed charge, and the layer was put at the interface by hand. The potentials have no explicit long-range electrostatics. PET-MAD's energies favour large dipoles more than r²SCAN's do, so it probably exaggerates differences between layers. The slab's free faces can set its gap. The melt's height is fixed by an assumed volume for each oxide, which the added thickness mostly repeats.", "note": "This is one small glass. Its step scatters from glass to glass by 0.6 to 1.2 V, depending on the layer, so only the mean of many is a prediction. A state's shares are as the DFT code divides it among the atoms, and another division would give other shares.", "zero_of_the_shifts": "The blank only adds HfO₂ to HfO₂, which should shift nothing, yet its vacuum step lies 0.26 ± 0.05 V from that of the stack with no layer, for an unknown cause. So the zero of these shifts is unsure by about that much, and those from the blank were mostly more negative than the measured ones.", "threshold_shift_of_all_cells_V": {"mean": -0.267, "standard_error": 0.081, "cells": 128, "mean_from_the_stack_with_no_layer": -0.003}, "r2SCAN": {"vacuum_step_hafnia_less_silica_eV": -2.194, "slab_gap_eV": 3.648, "highest_filled_state_shares": {"O": 0.94, "Si": 0.04, "Hf": 0.0, "Mg": 0.02, "Ta": 0.0}, "lowest_empty_state_shares": {"O": 0.41, "Si": 0.0, "Hf": 0.59, "Mg": 0.0, "Ta": 0.0}, "threshold_shift_V": 0.517, "largest_force_left_eV_per_angstrom": 0.421, "dopants": {"Mg": {"effective_coordination_number": 4.08, "oxygen_bond_angstrom": 2.023, "share_of_its_oxygens_on_Si": 0.58, "share_of_its_oxygens_on_Hf": 0.37}, "Ta": {"effective_coordination_number": 4.55, "oxygen_bond_angstrom": 1.9, "share_of_its_oxygens_on_Si": 0.44, "share_of_its_oxygens_on_Hf": 0.22}}, "Si_O_Si_bridges": 41, "oxygens_on_one_Si": 14, "O_O_bonds": 0}, "structure_from_the_learned_potentials": {"cell_angstrom": [10.5, 10.5, 29.0], "elements": "O O O O Si O O Si Si Si O O Si O O O O Si Si O O O O O Si Si O Si O O O O O Si Si Si O Si Si Si Si O O O O O O Si O O O O O O O O O O Si Si Si O O Si O O Si O O O Si O O O Hf O O Hf O O O Hf O O Hf O Hf Hf O O O O Hf Hf Hf O O O Hf Hf O O O O O O O Hf Hf Hf Hf O O Hf Hf O O O O Hf O O Hf Hf O Hf O Hf O O O Hf O O O O O O Hf O O O O O Mg O Mg O Mg O O O O Mg O Mg O Ta Ta O O Mg O", "tags": "0100101111100111011011101001101010000000011100100110101000010000011011102121121212222122211211122112222222111111122211111211211212121212222212111111111111111111111", "positions_angstrom": [[6.782, 2.084, 7.734], [8.507, 8.639, 11.023], [2.41, 1.189, 8.531], [6.141, 0.869, 5.494], [0.781, 6.161, 15.24], [6.708, 7.78, 6.763], [5.634, 5.809, 12.882], [9.595, 2.66, 11.058], [9.886, 4.781, 9.92], [5.758, 6.731, 14.255], [2.455, 3.687, 12.557], [4.824, 8.987, 5.615], [7.979, 6.825, 7.181], [4.505, 2.126, 12.022], [5.516, 8.114, 11.817], [0.382, 3.684, 10.692], [10.348, 5.186, 8.416], [2.654, 0.376, 9.942], [8.465, 7.309, 10.17], [9.706, 1.882, 8.137], [2.17, 1.524, 11.012], [0.018, 9.954, 13.736], [9.656, 6.236, 10.579], [5.014, 4.557, 7.931], [5.247, 0.874, 11.3], [10.426, 5.354, 6.801], [1.465, 5.712, 6.349], [1.874, 3.445, 14.064], [2.043, 9.416, 9.621], [2.702, 5.34, 8.627], [8.608, 3.728, 10.251], [10.083, 3.88, 6.244], [9.377, 2.403, 12.655], [9.359, 0.531, 8.971], [7.016, 2.098, 6.121], [4.957, 0.007, 6.222], [5.346, 5.989, 5.673], [6.513, 0.741, 8.591], [1.21, 9.049, 8.255], [5.143, 7.518, 6.282], [9.977, 2.309, 6.59], [2.047, 9.56, 15.37], [2.308, 9.082, 12.799], [0.972, 4.729, 14.472], [9.336, 6.486, 6.305], [7.905, 10.429, 8.61], [4.113, 10.47, 10.558], [2.366, 6.455, 7.5], [0.948, 1.643, 6.255], [6.003, 0.083, 12.483], [6.23, 1.261, 10.09], [7.331, 5.355, 7.37], [0.675, 7.462, 14.274], [8.602, 1.874, 5.781], [3.699, 3.573, 10.094], [1.222, 7.476, 8.045], [6.362, 3.542, 5.721], [3.753, 7.246, 7.146], [2.174, 0.802, 6.935], [5.732, 6.582, 11.389], [5.979, 4.816, 6.651], [10.334, 9.829, 8.53], [5.356, 10.391, 7.82], [4.13, 4.898, 9.248], [1.809, 9.721, 6.907], [4.665, 5.964, 10.325], [3.135, 2.806, 11.394], [3.577, 0.885, 6.115], [9.552, 1.128, 10.475], [7.124, 6.44, 10.579], [1.315, 8.95, 14.012], [8.545, 7.534, 8.501], [7.682, 5.599, 21.679], [9.32, 7.02, 19.825], [2.43, 6.718, 21.976], [2.607, 6.943, 19.814], [3.109, 3.05, 15.037], [9.432, 1.467, 21.977], [9.097, 9.552, 19.044], [7.68, 8.126, 21.487], [0.684, 7.088, 18.14], [4.18, 4.135, 23.076], [4.172, 2.878, 21.493], [5.931, 8.091, 23.439], [2.43, 1.47, 21.977], [9.443, 4.262, 19.61], [5.933, 6.717, 21.971], [4.18, 9.384, 23.074], [2.433, 5.284, 23.506], [9.514, 1.222, 15.908], [3.96, 9.718, 17.701], [0.678, 8.125, 21.49], [7.622, 8.236, 19.378], [2.407, 0.47, 18.299], [4.218, 3.152, 19.349], [5.934, 5.283, 23.499], [0.679, 2.876, 21.494], [7.646, 7.164, 17.643], [5.781, 0.557, 18.012], [5.932, 1.468, 21.976], [9.432, 2.84, 23.447], [2.428, 8.092, 23.445], [5.931, 0.032, 23.502], [2.432, 0.034, 23.503], [4.18, 0.353, 21.683], [7.68, 2.875, 21.491], [7.637, 1.59, 17.992], [9.53, 5.712, 18.135], [7.685, 3.129, 19.344], [0.734, 3.204, 19.391], [4.13, 8.355, 19.344], [4.375, 0.116, 14.381], [4.486, 7.69, 14.516], [0.681, 9.38, 23.074], [7.682, 9.38, 23.072], [9.432, 0.03, 23.504], [4.118, 1.759, 17.827], [2.386, 9.497, 19.705], [5.907, 6.945, 19.737], [9.62, 0.779, 17.885], [0.703, 9.917, 17.875], [7.682, 0.35, 21.685], [2.431, 5.788, 18.101], [5.939, 5.715, 17.975], [9.43, 8.089, 23.442], [0.515, 8.541, 19.384], [7.722, 4.609, 17.799], [7.683, 4.134, 23.072], [5.862, 1.757, 19.82], [9.43, 5.283, 23.501], [2.466, 1.734, 19.876], [0.682, 4.132, 23.078], [0.717, 4.6, 17.849], [5.93, 2.843, 23.444], [4.193, 7.098, 17.737], [0.682, 0.349, 21.684], [0.683, 5.598, 21.685], [2.43, 2.842, 23.449], [9.433, 6.716, 21.972], [4.172, 8.127, 21.489], [5.927, 4.282, 19.494], [4.18, 5.601, 21.684], [9.534, 1.756, 19.748], [2.148, 6.395, 16.123], [4.766, 3.87, 15.627], [6.012, 9.493, 19.268], [8.021, 6.824, 15.668], [7.143, 7.63, 14.164], [2.682, 0.924, 14.73], [7.962, 0.282, 13.894], [2.524, 4.266, 19.55], [0.869, 1.889, 17.858], [4.263, 4.514, 17.578], [4.192, 9.006, 12.968], [6.422, 10.392, 16.245], [7.303, 8.969, 12.464], [5.991, 5.732, 15.616], [6.139, 0.717, 14.571], [9.697, 1.073, 14.059], [5.996, 2.452, 15.058], [9.802, 6.093, 16.02], [3.422, 8.215, 16.073], [1.063, 1.997, 14.137]]}, "structure_after_r2SCAN": {"cell_angstrom": [10.5, 10.5, 29.0], "elements": "O O O O Si O O Si Si Si O O Si O O O O Si Si O O O O O Si Si O Si O O O O O Si Si Si O Si Si Si Si O O O O O O Si O O O O O O O O O O Si Si Si O O Si O O Si O O O Si O O O Hf O O Hf O O O Hf O O Hf O Hf Hf O O O O Hf Hf Hf O O O Hf Hf O O O O O O O Hf Hf Hf Hf O O Hf Hf O O O O Hf O O Hf Hf O Hf O Hf O O O Hf O O O O O O Hf O O O O O Mg O Mg O Mg O O O O Mg O Mg O Ta Ta O O Mg O", "tags": "0100101111100111011011101001101010000000011100100110101000010000011011102121121212222122211211122112222222111111122211111211211212121212222212111111111111111111111", "positions_angstrom": [[6.782, 2.084, 7.734], [8.626, 8.654, 10.945], [2.41, 1.189, 8.531], [6.141, 0.869, 5.494], [1.022, 6.287, 14.88], [6.708, 7.78, 6.763], [5.833, 5.9, 12.764], [9.571, 2.703, 10.98], [9.912, 4.803, 9.909], [5.924, 6.92, 14.053], [2.516, 3.796, 12.424], [4.824, 8.987, 5.615], [7.979, 6.825, 7.181], [4.452, 2.098, 12.029], [5.638, 8.152, 11.516], [0.391, 3.678, 10.652], [10.348, 5.186, 8.416], [2.631, 0.378, 9.929], [8.557, 7.306, 10.137], [9.706, 1.882, 8.137], [2.156, 1.542, 10.985], [0.046, 9.907, 13.56], [9.749, 6.253, 10.589], [5.014, 4.557, 7.931], [5.222, 0.894, 11.257], [10.426, 5.354, 6.801], [1.465, 5.712, 6.349], [1.908, 3.445, 13.896], [2.029, 9.411, 9.636], [2.702, 5.34, 8.627], [8.608, 3.775, 10.177], [10.083, 3.88, 6.244], [9.306, 2.52, 12.574], [9.359, 0.531, 8.971], [7.016, 2.098, 6.121], [4.957, 0.007, 6.222], [5.346, 5.989, 5.673], [6.513, 0.741, 8.591], [1.21, 9.049, 8.255], [5.143, 7.518, 6.282], [9.977, 2.309, 6.59], [2.094, 9.597, 15.212], [2.509, 9.69, 12.749], [1.038, 4.743, 14.318], [9.336, 6.486, 6.305], [7.905, 10.429, 8.61], [4.115, 10.487, 10.493], [2.366, 6.455, 7.5], [0.948, 1.643, 6.255], [5.892, 0.041, 12.445], [6.251, 1.282, 10.098], [7.331, 5.355, 7.37], [1.086, 7.472, 13.742], [8.602, 1.874, 5.781], [3.759, 3.519, 10.024], [1.222, 7.476, 8.045], [6.362, 3.542, 5.721], [3.753, 7.246, 7.146], [2.174, 0.802, 6.935], [5.856, 6.589, 11.249], [5.979, 4.816, 6.651], [10.334, 9.829, 8.53], [5.356, 10.391, 7.82], [4.13, 4.898, 9.248], [1.809, 9.721, 6.907], [4.704, 5.94, 10.308], [3.134, 2.821, 11.318], [3.577, 0.885, 6.115], [9.537, 1.141, 10.477], [7.235, 6.385, 10.466], [1.447, 9.066, 13.81], [8.545, 7.534, 8.501], [7.941, 6.098, 21.309], [9.602, 7.492, 19.465], [2.689, 7.217, 21.605], [2.795, 7.488, 19.438], [3.107, 2.947, 14.858], [9.691, 1.965, 21.607], [9.371, 10.0, 18.722], [7.939, 8.624, 21.117], [0.936, 7.558, 17.7], [4.439, 4.633, 22.705], [4.431, 3.376, 21.122], [6.19, 8.589, 23.068], [2.689, 1.968, 21.607], [9.689, 4.739, 19.277], [6.191, 7.215, 21.6], [4.439, 9.882, 22.703], [2.692, 5.783, 23.135], [9.592, 1.37, 15.611], [4.266, 10.258, 17.411], [0.936, 8.623, 21.119], [7.884, 8.697, 19.008], [2.656, 0.96, 17.914], [4.454, 3.651, 19.018], [6.193, 5.781, 23.129], [0.938, 3.374, 21.124], [7.956, 7.593, 17.296], [6.069, 1.035, 17.698], [6.19, 1.966, 21.605], [9.69, 3.338, 23.077], [2.687, 8.59, 23.075], [6.19, 0.53, 23.132], [2.691, 0.532, 23.133], [4.439, 0.851, 21.313], [7.939, 3.374, 21.121], [7.89, 2.06, 17.648], [9.778, 6.175, 17.786], [7.944, 3.614, 18.981], [0.972, 3.674, 19.027], [4.406, 8.849, 18.979], [4.533, 0.052, 14.568], [4.6, 7.817, 14.193], [0.939, 9.879, 22.704], [7.94, 9.878, 22.702], [9.69, 0.528, 23.134], [4.423, 2.315, 17.432], [2.673, 10.012, 19.339], [6.163, 7.429, 19.363], [9.855, 1.188, 17.604], [0.975, 10.39, 17.558], [7.94, 0.849, 21.315], [2.666, 6.245, 17.724], [6.187, 6.158, 17.576], [9.689, 8.587, 23.071], [0.847, 8.964, 19.003], [7.991, 5.048, 17.453], [7.941, 4.632, 22.702], [6.101, 2.225, 19.47], [9.689, 5.781, 23.131], [2.732, 2.224, 19.488], [0.94, 4.63, 22.708], [0.948, 5.051, 17.525], [6.189, 3.341, 23.073], [4.428, 7.592, 17.362], [0.94, 0.847, 21.314], [0.942, 6.096, 21.315], [2.688, 3.34, 23.079], [9.692, 7.215, 21.602], [4.431, 8.626, 21.119], [6.178, 4.751, 19.124], [4.439, 6.1, 21.314], [9.766, 2.234, 19.42], [2.372, 6.502, 15.749], [4.672, 3.602, 15.749], [6.29, 9.982, 18.968], [8.264, 7.18, 15.332], [7.248, 7.904, 13.894], [2.814, 0.799, 14.135], [8.018, 0.313, 13.61], [2.756, 4.761, 19.22], [1.058, 2.353, 17.5], [4.46, 4.959, 17.269], [4.314, 9.017, 12.614], [6.812, 10.439, 16.146], [7.379, 9.111, 12.272], [6.297, 6.106, 15.46], [6.296, 0.678, 14.513], [9.782, 1.102, 13.808], [6.108, 2.386, 15.103], [10.048, 6.461, 15.647], [3.847, 8.795, 15.709], [1.122, 1.984, 13.778]]}, "run_times": ["melt and quench of 2 cells with the learned potential PET-MAD, 64 runs (163 atoms): 2,509 to 5,820 s each on 4 vCPUs (AMD EPYC, Intel Xeon).", "r²SCAN relaxation, 128 runs (163 atoms): 96 to 949 s each on 16 vCPUs (AMD EPYC, Intel Xeon).", "HSE06 single point, 4 runs (163 atoms): 372 to 1,101 s each on 16 vCPUs (AMD EPYC, Intel Xeon)."]}